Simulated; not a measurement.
{"formula": "Mg3Pd2CuIn3", "space_group": "P-62m", "property": "relaxed structure and formation energy", "method": {"name": "r²SCAN", "program": "dft", "known_error": "On alloys and other crystals with few anions or none in our tests, it missed measured formation enthalpies by 0.05 eV per atom and volumes by 1.5% on average. Its competing phases and elements may have used any of our builds. Put on one zero, their energies agreed within 0.13 meV per atom in nine of ten, but about one magnetic run in fifty ended in another state."}, "notes": ["A learned potential took the relaxation's first steps, and DFT finished it. No distortion of lower symmetry was looked for, except any that an order of spins or orbitals brings, so the crystal may be unstable against one.", "The hull is built from a list of measured and predicted phases of these elements, in the same method. Most of those were relaxed by a learned potential and then loosely by DFT, which in a few left the potential's cell as it was.", "In our tests the cohesive energies of 22 transition metals missed by 0.4 eV per atom on average, and a compound carries its elements' errors in proportion.", "The states at the Fermi level are averaged over about 0.1 eV.", "Our list of phases has no other structure of this formula, so none was compared."], "structure": {"cell": {"a": 7.708, "c": 3.196}, "sites": [["Mg", "3f", 0.3877, 0, 0], ["Pd", "2d", "1/3", "2/3", 0.5], ["Cu", "1a", 0, 0, 0], ["In", "3g", 0.7181, 0, 0.5]], "relaxed_in": "r²SCAN", "before_relaxation": {"source": "a calculated one from the Alexandria database", "space_group": "P-62m", "cell": {"a": 7.786, "c": 3.242}, "sites": [["Mg", "3f", 0.3888, 0, 0], ["Pd", "2d", "1/3", "2/3", 0.5], ["Cu", "1a", 0, 0, 0], ["In", "3g", 0.7178, 0, 0.5]]}}, "values": {"formation_energy_eV_per_atom": -0.394, "energy_above_hull_meV_per_atom": 20, "cohesive_energy_eV_per_atom": 3.11, "band_gap_eV": 0.0, "states_at_fermi_level_per_eV_per_atom": 0.33, "unenhanced_sommerfeld_coefficient_mJ_per_K2_per_mol_of_atoms": 0.77, "density_g_per_cm3": 7.01, "volume_Å3_per_atom": 18.27, "magnetic_order": "none", "dimensions_of_bonding": 3, "is_polar": false, "nearest_neighbours_Å": {"Cu–In": 2.7, "Pd–In": 2.79, "Mg–Pd": 2.87}, "neighbours": {"Mg": "4 Pd at 2.87 Å, 1 Cu at 2.99 Å, 6 In (2 at 3.01 and 4 at 3.12 Å) and 2 Mg at 3.20 Å", "Pd": "3 In at 2.79 Å, 6 Mg at 2.87 Å and 2 Pd at 3.20 Å", "Cu": "6 In at 2.70 Å and 3 Mg at 2.99 Å", "In": "2 Cu at 2.70 Å, 2 Pd at 2.79 Å, 6 Mg (2 at 3.01 and 4 at 3.12 Å) and 2 In at 3.20 Å [anticuboctahedron]"}, "shortest_distances_of_other_pairs_Å": {"Cu–Cu": 3.2}, "lowest_mixture_of_other_formulas": [{"formula": "Mg5Pd2In4", "space_group": "Pbam", "share_of_atoms": 0.458, "formation_energy_eV_per_atom": -0.38, "structure_is_from": "Alexandria"}, {"formula": "MgPd2In2", "space_group": "P-3m1", "share_of_atoms": 0.301, "formation_energy_eV_per_atom": -0.617, "structure_is_from": "Alexandria"}, {"formula": "MgCu4In", "space_group": "F-43m", "share_of_atoms": 0.167, "formation_energy_eV_per_atom": -0.121, "structure_is_from": "the Materials Project"}, {"formula": "Mg2PdIn", "space_group": "P4/mmm", "share_of_atoms": 0.074, "formation_energy_eV_per_atom": -0.461, "structure_is_from": "Alexandria"}], "energy_above_that_mixture_meV_per_atom": 20}, "notes_on_the_results": {"notes": ["The formation energy is relative to hcp Mg, fcc Pd (ferromagnetic in r²SCAN, unlike the real metal; the moments lower that metal by about 10 meV per Pd atom), fcc Cu and tetragonal In.", "No lower state came from starting with parallel spins."]}, "run_times": {"relaxation_and_ground_state": ["The learned potential PET-MAD, first guess at the structure, which DFT may not use (9 atoms): 16 s on 4 vCPUs (AMD EPYC).", "r²SCAN single point, 5 runs (9 atoms): from 11 s (63 k-points, spin-polarised) to 19 s (735 k-points) on 4 vCPUs (AMD EPYC), summing to 76 s.", "r²SCAN relaxation (9 atoms, 300 k-points, 6 steps): 22 s on 4 vCPUs (AMD EPYC).", "r²SCAN relaxation (9 atoms, 735 k-points, 5 steps): 15 s on 16 vCPUs (AMD EPYC).", "r²SCAN single point with band energies (9 atoms, 300 k-points, bands at 152 k-points): 14 s on 16 vCPUs (AMD EPYC).", "Together these used 15 vCPU-minutes."]}}